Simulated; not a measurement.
{"formula": "CsZnInI4", "space_group": "P2_1/m", "property": "Bader charges", "method": {"name": "r²SCAN+rVV10, with Bader's analysis of the density", "program": "our DFT code", "known_error": "In our tests on over 100 crystals, our DFT code's and VASP's mean charges of an element differed by 0.01 e in the median, and by about 0.3 e at most, in perchlorates, where our DFT code's match a calculation with all the electrons."}, "notes": ["A Bader charge is not an oxidation state: in a salt it's usually smaller, and in an alloy it also counts how the atoms share the space.", "Our own script averages the atoms' charges, and gives any maximum of the density on a bond between two like atoms of a non-metal or metalloid to those atoms.", "The values leave out spin–orbit coupling.", "The remaining notes are on the crystal's structure and ground state.", "The gap of a halide in r²SCAN+rVV10 is typically 25 to 35% too narrow, by our tests.", "With spin–orbit coupling a gap in r²SCAN+rVV10 is usually too narrow, so it needn't be nearer the real one than the gap without."], "structure": {"cell": {"a": 7.031, "b": 8.086, "c": 11.038, "beta": 113.87}, "sites": [["Cs", "2e", 0.2078, 0.25, 0.4174], ["Zn", "2e", 0.6738, 0.25, 0.7967], ["In", "2e", 0.3111, 0.25, 0.9706], ["I", "2e", 0.8807, 0.25, 0.6485], ["I", "2e", 0.8989, 0.25, 0.0508], ["I", "4f", 0.4413, 0.5135, 0.7414]], "relaxed_in": "r²SCAN+rVV10", "starting_structure": "a calculated one from the Alexandria database"}, "values": {"mean_charges_e": {"Cs": 0.84, "Zn": 0.79, "In": 0.67, "I": -0.58}, "mean_basin_volumes_Å3": {"Cs": 41.2, "Zn": 14.6, "In": 32.0, "I": 49.7}}, "ground_state": {"method": "r²SCAN+rVV10", "program": "our DFT code", "energy_above_hull_meV_per_atom": 9, "magnetic_order": "none"}, "run_times": {"this_property": ["Our DFT code, r²SCAN+rVV10 single point with Bader charges (14 atoms, 72 k-points): 26 s on 16 vCPUs (Intel Xeon)."]}}